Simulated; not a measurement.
{"formula": "Sr2PdAl7", "space_group": "P-4m2", "property": "optical response and colour of a metal", "method": {"name": "r²SCAN", "program": "dft", "known_error": "In our tests on 21 metals, its reflectance near 633 nm missed the measured one by 4 percentage points in the median, but by 19 to 28 in copper, TiN and AuAl₂, and in an earlier test by 38 in VN."}, "notes": ["The spectrum is that of independent particles, without local fields or spin–orbit coupling. The free electrons' damping isn't calculated, but taken as 0.1 eV. The transitions between bands are smeared by 0.1 eV, and their lifetimes, which would smooth peaks and dips, are left out.", "A reflectance is a flat surface's at normal incidence, and the colour is that of its mirror reflection in daylight. They and ε are means over polarisations. The film is free-standing and has that mean ε, and the sunlight is AM1.5G. The sphere is far smaller than the wavelength, and a value for a range is a mean over photon energy.", "The lowest plasmon is taken as the first energy at which ε₁ rises through zero with an ε₂ under 2, or under 5 if that zero is sharp. The strongest peak of energy loss can lie far higher. Over 8 eV ε₁ often grazes zero, so the plasmon can be many eV wide, and another zero could have counted. Its energy hasn't been tested against measurement."], "values": {"unscreened_plasma_energy_of_free_electrons_eV": 4.38, "least_unscreened_plasma_energy_over_polarisations_eV": 2.91, "polarisation_of_plasmon_and_onset": "across c", "lowest_plasmon_eV": 12.87, "interband_onset_eV": null, "reflectance_percent": {"450 nm": 59, "550 nm": 59, "633 nm": 59, "650 nm": 59}, "permittivity_at_633_nm": {"ε1": -0.55, "ε2": 26}, "interband_ε2": {"0.5 eV": 46, "0.75 eV": 38, "1 eV": 21, "1.25 eV": 19, "1.5 eV": 22, "2 eV": 26, "3 eV": 15, "5 eV": 4.8}, "plasmonic_quality_−ε1/ε2_at_633_nm": 0.02, "colour_CIELAB": {"L*": 81, "a*": 0, "b*": -1, "C*": 1}, "sunlight_absorbed_by_an_opaque_piece_percent": 40, "daylight_through_a_10_nm_film_percent": 18, "width_of_hyperbolic_range_eV": 0.0, "absorption_of_a_small_sphere_in_water_um2_per_um3": {"400 to 700 nm": 13, "700 to 1350 nm": 5.5}, "mean_interband_ε2_from_800_to_2500_nm": 27}, "structure": {"cell": {"a": 4.358, "c": 11.308}, "sites": [["Sr", "2g", 0, 0.5, 0.2448], ["Pd", "1a", 0, 0, 0], ["Al", "1b", 0.5, 0.5, 0], ["Al", "1c", 0.5, 0.5, 0.5], ["Al", "1d", 0, 0, 0.5], ["Al", "2g", 0, 0.5, 0.64], ["Al", "2g", 0, 0.5, 0.8762]], "relaxed_in": "r²SCAN", "starting_structure": "a calculated one from the Alexandria database"}, "ground_state": {"method": "r²SCAN", "program": "dft", "energy_above_hull_meV_per_atom": 45, "magnetic_order": "none"}, "notes_on_the_results": {"notes": ["The free electrons' plasma energy is 4.38 eV (5.0 across c and 2.9 along c). The plasmon is given for light polarised across c, where the crystal conducts best. That polarisation's ε₁ first rises through zero at 1.32 eV, but with an ε₂ of 17 that is too damped to count as a plasmon. The lowest zero that is sharp, or has little loss, is the plasmon at 12.87 eV.", "Up to 8 eV, the mean ε₂ of the transitions between bands has a local peak of 28 at 1.8 eV. For light polarised across c, the ε₂ of the transitions between bands is already over 1 at 0.3 eV, the lowest energy that is looked at, so no onset is given. A clear window, in which it stays under 1 just above the plasmon, is looked for only where the plasmon lies under 5 eV.", "At 633 nm, by axis, ε is 0.53 + 28i across c and −2.7 + 23i along c.", "The absorption of a small sphere of it in water has no strong, clear peak between 0.5 and 5 eV, but rises to 104 μm² per μm³ by 5 eV. The sphere's plasmon needs ε₁ near −3.5 and a small ε₂.", "From 0.94 eV to 1.32 eV, ε₁ is negative for one polarisation and positive for another, and that is the widest of several such stretches. But to count as hyperbolic it has to be larger in size than ε₂ in both, and no such range is 0.05 eV wide. Within that stretch it comes nearest at 1.15 eV, where ε is −8.6 + 18i across c and 12 + 25i along c."]}, "run_times": {"this_property": ["r²SCAN single point with independent-particle optics (10 atoms, 294 k-points, 147-point k-mesh for the optics, 108 bands, k·p interpolation between the k-points): 58 s on 4 vCPUs (Intel Xeon)."]}}